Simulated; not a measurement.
{"formula": "NaSi3BO8", "space_group": "P-1", "property": "Seebeck coefficient against doping and temperature", "of": {"carriers": "holes"}, "method": {"name": "Boltzmann equation at a constant relaxation time, on r²SCAN's bands with spin–orbit coupling", "program": "The DFT code and BoltzTraP2 26.3.1", "known_error": "In our only tests with gaps over 1 eV in r²SCAN, on three oxides and TiCoSb, whose gaps reach 2.2 eV, it fell short of all 14 measured coefficients, typically by a third."}, "notes": ["BoltzTraP2 interpolated the bands from 209 k-points that symmetry leaves distinct, and misses further points near the edges by about 1 meV.", "Each mass is that of one parabolic band with as many holes and the same conductivity or Seebeck coefficient.", "The values without an axis are for grains of all orientations side by side. In so low a symmetry the axes are the conductivity's principal ones, which are found anew at each doping and temperature.", "While one sign of carrier conducts, the coefficient depends on how the relaxation time changes with energy, and not on its length. The second set of values has scattering in proportion to the density of states, which in doped crystals missed measurements by more, nearly always falling short, and sometimes had the wrong sign.", "Doping only moves the Fermi level in the static crystal's bands, which is crude at 10²¹ per cm³. Phonon drag and polarons are left out, and whether the crystal can be so doped or so heated isn't calculated.", "The remaining notes are on the crystal's structure and ground state.", "The gap in r²SCAN is typically 20 to 30% too narrow, by our tests."], "caution": "Some of these results are doubtful; see the notes after them.", "structure": {"cell": {"a": 6.818, "b": 7.194, "c": 7.441, "alpha": 115.37, "beta": 100.68, "gamma": 107.03}, "sites": [["Na", "2i", 0.1322, 0.2629, 0.2483], ["Si", "2i", 0.2096, 0.8161, 0.1964], ["Si", "2i", 0.3192, 0.8028, 0.6009], ["Si", "2i", 0.3541, 0.5471, 0.8192], ["B", "2i", 0.2216, 0.173, 0.8523], ["O", "2i", 0.0035, 0.143, 0.8722], ["O", "2i", 0.2035, 0.7085, 0.3491], ["O", "2i", 0.2119, 0.9427, 0.7492], ["O", "2i", 0.2349, 0.6506, 0.982], ["O", "2i", 0.2721, 0.2801, 0.7303], ["O", "2i", 0.2748, 0.571, 0.6101], ["O", "2i", 0.3827, 0.3103, 0.0735], ["O", "2i", 0.4181, 0.0619, 0.3256]], "relaxed_in": "r²SCAN", "starting_structure": "a measured one from the Crystallography Open Database"}, "values": {"net_doping_per_cm3": [1e+18, 1e+19, 1e+20, 1e+21], "seebeck_coefficient_microvolt_per_K": {"300 K": [743, 544, 346, 144], "600 K": [801, 603, 405, 208], "900 K": [845, 646, 448, 253]}, "seebeck_coefficient_with_scattering_by_density_of_states_microvolt_per_K": {"300 K": [709, 511, 314, 124], "600 K": [819, 621, 424, 238], "900 K": [884, 686, 488, 296]}, "seebeck_coefficient_by_axis_microvolt_per_K": {"best conducting": {"300 K": [751, 552, 354, 151], "600 K": [788, 590, 391, 191], "900 K": [830, 632, 434, 242]}, "second": {"300 K": [733, 534, 336, 133], "600 K": [813, 614, 417, 227], "900 K": [865, 667, 468, 270]}, "third": {"300 K": [731, 532, 334, 136], "600 K": [831, 633, 435, 239], "900 K": [854, 656, 457, 254]}}, "conductivity_over_relaxation_time_1e18_per_ohm_m_s": {"300 K": [0.0015, 0.015, 0.15, 1.2], "600 K": [0.00089, 0.0089, 0.088, 0.8], "900 K": [0.00074, 0.0074, 0.074, 0.7]}, "conductivity_over_relaxation_time_by_axis_1e18_per_ohm_m_s": {"best conducting": {"300 K": [0.0026, 0.026, 0.25, 2.2], "600 K": [0.0015, 0.015, 0.15, 1.4], "900 K": [0.0012, 0.012, 0.12, 1.1]}, "second": {"300 K": [0.0013, 0.013, 0.12, 1.0], "600 K": [0.00075, 0.0075, 0.074, 0.67], "900 K": [0.00068, 0.0068, 0.068, 0.65]}, "third": {"300 K": [0.00061, 0.0061, 0.06, 0.47], "600 K": [0.0004, 0.004, 0.04, 0.36], "900 K": [0.00037, 0.0037, 0.037, 0.35]}}, "fermi_level_below_the_valence_band_top_eV": {"300 K": [-0.18, -0.12, -0.06, 0.01], "600 K": [-0.4, -0.28, -0.17, -0.04], "900 K": [-0.64, -0.46, -0.28, -0.09]}, "conductivity_mass_in_electron_masses": {"300 K": [19, 19, 19, 23], "600 K": [32, 32, 32, 35], "900 K": [38, 38, 38, 40]}, "seebeck_mass_in_electron_masses": {"300 K": [6.9, 6.9, 6.8, 5.8], "600 K": [5.4, 5.4, 5.4, 5.2], "900 K": [5.1, 5.1, 5.1, 5.0]}, "highest_power_factor_over_relaxation_time_1e10_W_per_m_K2_s": {"300 K": 2.9, "600 K": 3.5, "900 K": 4.5}, "doping_at_that_power_factor_per_cm3": {"300 K": 6e+20, "600 K": 1e+21, "900 K": 1e+21}, "seebeck_coefficient_at_that_power_factor_microvolt_per_K": {"300 K": 196, "600 K": 208, "900 K": 253}, "gap_of_these_bands_eV": 6.0}, "ground_state": {"method": "r²SCAN", "program": "dft", "energy_above_hull_meV_per_atom": 0, "magnetic_order": "none"}, "notes_on_the_results": {"notes": ["The holes are so heavy that they may hop rather than move in bands, which the calculation assumes.", "The bands have a gap of 6.00 eV, against a gap of 6.00 eV without spin–orbit coupling.", "Within 0.3 eV of their top, the valence bands have maxima at the zone-boundary point k = (0.5, −0.5, 0) (one valley) and at the zone-boundary point k = (0.5, 0, 0) (one valley, 0.14 eV lower). Here k is in the reciprocal axes of the conventional cell. Valleys with a barrier of under 15 meV between them count as one.", "The highest power factor is sought among the dopings of 10¹⁷ to 10²¹ per cm³ that give the coefficient the carriers' own sign, and leave the Fermi level within 0.5 eV of the gap. At 600 and 900 K it is still rising at one of those limits."]}, "run_times": {"this_property": ["r²SCAN+SOC single point with band energies, 3 runs (26 atoms, 36 k-points): from 37 s (bands at 62 k-points) to 56 s (bands at 111 k-points) on 16 vCPUs (AMD EPYC), summing to 2.2 min.", "BoltzTraP2, band interpolation and Boltzmann transport (26 atoms, 10 bands, 209 irreducible k-points): 7 s on 4 vCPUs (AMD EPYC).", "BoltzTraP2, band interpolation and search for valleys (26 atoms, 10 bands, 209 irreducible k-points): 4 s on 4 vCPUs (AMD EPYC).", "Together these used 37 vCPU-minutes."]}}